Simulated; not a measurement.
{"formula": "ScIrPtZn", "space_group": "F-43m", "property": "plasma frequency and Fermi velocity", "method": {"name": "r²SCAN", "program": "The DFT code and BoltzTraP2 26.3.1", "known_error": "In our tests on 28 metals, its plasma frequencies missed the measured ones by 13% in the median and were mostly too high, most of all in the magnets Fe and FeSn, at 1.7 and 2.6 times the measured."}, "notes": ["BoltzTraP2 interpolated the bands from 680 irreducible k-points. The sums over the Fermi surface are at 300 K, without spin–orbit coupling. The plasma frequency is Drude's, unscreened. All electrons are taken to have one mean free path λ, which isn't calculated. Correlations that make electrons heavier are left out."], "caution": "The crystal's structure or ground state is in some doubt; see the notes after the results.", "structure": {"cell": {"a": 6.254}, "sites": [["Sc", "4a", 0, 0, 0], ["Ir", "4c", 0.25, 0.25, 0.25], ["Pt", "4d", 0.75, 0.75, 0.75], ["Zn", "4b", 0.5, 0.5, 0.5]], "relaxed_in": "r²SCAN", "starting_structure": "a calculated one from the Alexandria database"}, "values": {"plasma_frequency_eV": 3.81, "rms_fermi_velocity_1e5_m_per_s": 5.99, "resistivity_times_mean_free_path_1e-16_ohm_m2": 23.0}, "ground_state": {"method": "r²SCAN", "program": "dft", "energy_above_hull_meV_per_atom": 53, "magnetic_order": "none"}, "notes_on_the_results": {"notes": ["On their own k-mesh, these sums have 0.24 states per eV and atom at the Fermi level.", "The remaining notes are on the crystal's structure and ground state.", "The crystal lies 53 meV per atom above another structure of this formula, one from Alexandria in space group Pmmm."]}, "run_times": {"this_property": ["r²SCAN single point with band energies, 7 runs (4 atoms, 9×9×9 k-mesh): from 10 s (bands at 56 k-points) to 26 s (bands at 320 k-points) on 4 vCPUs (Intel Xeon), summing to 2.0 min.", "BoltzTraP2, band interpolation and Boltzmann transport, 4 runs (4 atoms, 5 bands): from 8 s (56 irreducible k-points) to 17 s (680 irreducible k-points) on 4 vCPUs (AMD EPYC), summing to 45 s.", "Together these used 11 vCPU-minutes."]}}